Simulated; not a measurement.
{"formula": "K2CaZrSe4", "space_group": "P2/m", "property": "lattice thermal conductivity", "of": {"temperature_K": 300}, "method": {"name": "the phonons' Boltzmann equation with three-phonon, four-phonon and isotope scattering, and wave-like tunnelling between branches, on forces from r²SCAN+rVV10", "program": "The DFT code, phono3py 4.13 and FourPhonon 1.3, with our own scripts for the force constants", "known_error": "In our test of r²SCAN near 300 K on 44 crystals that are bonded in three dimensions, it lay typically 13% above single crystals' measured values and 50% above polycrystals', and one in ten was off by a factor of 2."}, "notes": ["The crystal is taken as perfectly ordered, and any mixing of its elements on one kind of site, as in a solid solution, would usually lower the conductivity, and greatly if their masses differ widely.", "The conductivity is a mean over directions, for the perfect lattice as it is at 0 K, whether or not that survives to this temperature.", "The force constants were fitted to the forces in 178 randomly displaced supercells, with Born charges found by perturbation theory with r²SCAN.", "The strongest bonds set the cubic forces' share, which says little of a loosely held atom.", "The carriers' medians are weighted by the heat that each mode carries, and that of the free path needn't be the product of the other two. These medians follow whichever modes still carry the heat, so more scattering can raise them.", "Branches are counted from the lowest at each wavevector.", "The phonons' mesh has 1,377 wavevectors, and a listed mode's share of the heat is that of all its equivalent wavevectors together. The modes nearest Γ also stand for the longer waves that the mesh misses, so their shares, and those of the lowest frequencies, depend on the mesh.", "Tunnelling between branches is in the conductivity, and is left out of the shares of the heat and of the medians.", "An element's sites are numbered in the order in which the structure lists them.", "Wavevectors q are in the reciprocal axes of the conventional cell."], "caution": "The crystal's structure or ground state is in some doubt; see the notes after the results.", "values": {"conductivity_W_per_m_K": 2.9, "conductivity_by_axis_W_per_m_K": {"a": 2.8, "b": 3.7, "c": 2.2}, "principal_conductivities_W_per_m_K": [2.1, 2.8, 3.7], "isotopically_pure_conductivity_W_per_m_K": 2.9, "conductivity_in_100_nm_grains_W_per_m_K": 2.4, "conductivity_by_axis_within_one_100_nm_grain_W_per_m_K": {"a": 2.2, "b": 3.1, "c": 1.8}, "frequency_below_which_heat_is_carried_in_100_nm_grains_cm-1": {"50%": 70, "90%": 140}, "percent_of_heat_by_the_lowest_three_branches_in_100_nm_grains": 59, "lattice_thermal_diffusivity_mm2_per_s": 2.0, "isochoric_heat_capacity_MJ_per_m3_K": 1.45, "heat_carriers": {"median_free_path_nm": 13, "median_speed_km_per_s": 2.0, "median_lifetime_ps": 6.5, "percent_of_heat_capacity_that_carries_half_the_heat": 4.0}, "frequency_below_which_heat_is_carried_cm-1": {"50%": 63, "90%": 131}, "percent_of_heat_by_frequency_cm-1": {"0 to 20": 7, "20 to 40": 19, "40 to 60": 20, "60 to 80": 18, "80 to 100": 11, "100 to 120": 9, "120 to 140": 6, "140 to 160": 4, "over 160": 5}, "percent_of_heat_by_branch": {"1": 23, "2": 20, "3": 22, "4": 5, "5": 4, "6": 2, "7 to 24": 23}, "modes_that_carry_the_most_heat": [{"branch": 3, "at": "q = (1/9, 0, 0)", "equivalent_wavevectors": 2, "frequency_cm-1": 23, "speed_km_per_s": 4.2, "lifetime_ps": 52, "percent_of_heat": 1.9}, {"branch": 1, "at": "q = (0, 1/17, 1/9)", "equivalent_wavevectors": 4, "frequency_cm-1": 16, "speed_km_per_s": 2.5, "lifetime_ps": 61, "percent_of_heat": 1.2}, {"branch": 3, "at": "q = (0, 0, 1/9)", "equivalent_wavevectors": 2, "frequency_cm-1": 21, "speed_km_per_s": 4.1, "lifetime_ps": 37, "percent_of_heat": 1.2}, {"branch": 1, "at": "q = (1/9, 0, −1/9)", "equivalent_wavevectors": 2, "frequency_cm-1": 14, "speed_km_per_s": 2.2, "lifetime_ps": 120, "percent_of_heat": 1.1}, {"branch": 3, "at": "q = (0, 1/17, 0)", "equivalent_wavevectors": 2, "frequency_cm-1": 22, "speed_km_per_s": 4.5, "lifetime_ps": 29, "percent_of_heat": 1.1}, {"branch": 2, "at": "q = (1/9, 0, −1/9)", "equivalent_wavevectors": 2, "frequency_cm-1": 14, "speed_km_per_s": 2.3, "lifetime_ps": 88, "percent_of_heat": 0.9}, {"branch": 1, "at": "q = (0, 1/17, 0)", "equivalent_wavevectors": 2, "frequency_cm-1": 11, "speed_km_per_s": 2.2, "lifetime_ps": 93, "percent_of_heat": 0.8}, {"branch": 3, "at": "q = (1/9, 1/17, −1/9)", "equivalent_wavevectors": 4, "frequency_cm-1": 33, "speed_km_per_s": 4.2, "lifetime_ps": 13, "percent_of_heat": 0.7}], "heat_capacity_weighted_anharmonic_linewidth_percent_of_frequency": 2.2, "cubic_forces_at_classical_thermal_displacements_percent_of_harmonic": 21, "four_phonon_percent_of_heat_carrying_phonons_scattering": 11, "tunnelling_percent_of_conductivity": 8}, "structure": {"cell": {"a": 7.179, "b": 4.081, "c": 7.855, "beta": 107.04}, "sites": [["K", "1a", 0, 0, 0], ["K", "1e", 0.5, 0.5, 0], ["Ca", "1f", 0, 0.5, 0.5], ["Zr", "1g", 0.5, 0, 0.5], ["Se", "2m", 0.2588, 0, 0.7048], ["Se", "2n", 0.2838, 0.5, 0.2986]], "relaxed_in": "r²SCAN+rVV10", "starting_structure": "a calculated one from the Alexandria database"}, "ground_state": {"method": "r²SCAN+rVV10", "program": "dft", "energy_above_hull_meV_per_atom": 22, "magnetic_order": "none"}, "notes_on_the_results": {"notes": ["The direction of the lowest principal value lies 6° from the normal to a and b.", "The conductivity would be 14% higher without four-phonon scattering, and 1% lower in the relaxation-time approximation.", "Our own correction for the longest sound waves, which phono3py's mesh samples poorly, gives 6% of the conductivity.", "The grains' walls are taken to scatter every phonon. The conductivity in grains includes 0.24 W/(m K) of tunnelling, which was calculated again with the walls' scattering added to the modes' widths. The values by axis within one grain include tunnelling.", "Tunnelling isn't calculated again for the mean values without four-phonon scattering and with one isotope of each element, but is held at 0.24 W/(m K).", "By the fitted force constants, the lowest optical mode at Γ is 67 cm⁻¹, moving the atoms mostly along b, with 77% of its kinetic energy on Zr and 12% on Se (12% on Se1); and the lowest mode of the waves that double the cell, at q = (0, 0, 1/2), is 39 cm⁻¹, moving the atoms mostly along b, with 58% of its kinetic energy on Zr and 38% on Se (22% on Se2 and 16% on Se1). Under 40 cm⁻¹ the fit can be off by tens of cm⁻¹, and can hide a weak instability. A mode can be low because its atoms are heavy, so these shares needn't show which atom is held most loosely.", "A separate calculation of its harmonic spectrum, by frozen waves, found no imaginary mode at its own wavevectors.", "The remaining notes are on the crystal's structure and ground state.", "The crystal lies 22 meV per atom above another structure of this formula, one from our own calculations in space group C2/c.", "At its size, the gap in r²SCAN+rVV10 is typically 20 to 40% too narrow, by our tests, and can be under half the real one."]}, "run_times": {"this_property": ["Drawing of randomly displaced supercells: 1 s on 4 vCPUs (Intel Xeon).", "r²SCAN+rVV10 single point, 158 runs: from 6 s (40 atoms, 4 k-points) to 51 s (40 atoms, 18 k-points) on 16 vCPUs, summing to 40 min.", "r²SCAN+rVV10 single point, 24 runs: from 21 s to 38 s (both of those: 24 atoms, 2×2×2 k-mesh) on 4 vCPUs (Intel Xeon), summing to 12 min.", "r²SCAN DFPT permittivity and Born charges with their ground state (8 atoms, 100 k-points, 440-point k-mesh for the density and further k-points of its own for the field's response): 2.4 min on 16 vCPUs (Intel Xeon).", "phono3py and FourPhonon, phonon Boltzmann transport with three-phonon scattering and randomly sampled four-phonon processes, after a fit of force constants to given forces (8 atoms, 1,377 three-phonon q-points): 7.0 min on 16 vCPUs (AMD EPYC).", "Together these used 14 vCPU-hours."]}}